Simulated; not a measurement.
{"formula": "CaB4O7", "space_group": "P2_1/c", "property": "a structure, formation energy and energy above competing phases from up to four learned potentials", "method": {"name": "a look by learned potentials, starting from the crystal as relaxed in r²SCAN", "program": "UPET 0.3.1; MACE 0.3.16; ASE 3.30", "run_in": "the learned potential PET-MAD", "as_run": ["Learned potentials relaxed the crystal again, with its symmetry kept, so the structure and all values here come from their relaxations and not from DFT's. They give no moments and no gap. This is PET-MAD's structure."], "in_general": "Up to four learned potentials, and not DFT, relax the crystal, its elements and its likeliest competing phases: PET-MAD 1.6 and PET-OMATPES, which learned r²SCAN, and PET-OMat and MACE-MPA-0, which learned PBE. The first that suits it gives the values. None has dispersion or tells magnetic orders apart. For nine in ten dense, nonmagnetic crystals, volume was within 1% of r²SCAN's, and energy above competing phases within 25 meV per atom. ASE relaxes each structure, and our own scripts compare their energies. A gas is taken as a solid, with a fixed correction to r²SCAN's gas in the potentials that learned that functional."}, "notes": ["potential | learned from | space group | volume (Å³ per atom) | formation energy (eV per atom) | height above the lowest mixture (meV per atom) | height above the formula's lowest other listed structure (meV per atom)", "Fixed settings of the potentials' relaxations of a crystal and its competing phases, unless a run says otherwise: BFGS moves the atoms and the cell together, in steps of up to 0.15 Å, until the forces are under 0.003 eV/Å or ten energies in a row lie within 0.04 meV per atom. It stops after 300 steps, or fewer in a cell of over 20 atoms, and has then settled only if its energy moved by under 2 meV per atom in the last fifth of those steps."], "structure": {"cell": {"a": 7.812, "b": 9.88, "c": 14.395, "beta": 121.37}, "sites": [["Ca", "4e", 0.0145, 0.1165, 0.3464], ["Ca", "4e", 0.3597, 0.0812, 0.0637], ["B", "4e", 0.083, 0.5696, 0.6809], ["B", "4e", 0.1257, 0.7098, 0.5501], ["B", "4e", 0.2238, 0.1086, 0.8017], ["B", "4e", 0.2246, 0.179, 0.2087], ["B", "4e", 0.2751, 0.6726, 0.8676], ["B", "4e", 0.2904, 0.5851, 0.0344], ["B", "4e", 0.3018, 0.1079, 0.6529], ["B", "4e", 0.4363, 0.7076, 0.5412], ["O", "4e", 0.0088, 0.1483, 0.9264], ["O", "4e", 0.0723, 0.0256, 0.8019], ["O", "4e", 0.1222, 0.6521, 0.0431], ["O", "4e", 0.1526, 0.2489, 0.2629], ["O", "4e", 0.198, 0.0471, 0.1782], ["O", "4e", 0.2181, 0.577, 0.9154], ["O", "4e", 0.2177, 0.6702, 0.7604], ["O", "4e", 0.2592, 0.6369, 0.5379], ["O", "4e", 0.2695, 0.0378, 0.7242], ["O", "4e", 0.3105, 0.0545, 0.5695], ["O", "4e", 0.3163, 0.2483, 0.6625], ["O", "4e", 0.3878, 0.7189, 0.427], ["O", "4e", 0.3999, 0.1105, 0.9102], ["O", "4e", 0.4675, 0.6643, 0.0918]], "relaxed_in": "r²SCAN", "starting_structure": "a measured one from the Crystallography Open Database"}, "values": {"volume_in_a_learned_potential_at_its_own_relaxed_structure_in_Å³_per_atom": 9.91, "formation_energy_in_a_learned_potential_at_its_own_relaxed_structures_in_eV_per_atom": -2.812, "energy_above_competing_phases_in_a_learned_potential_at_its_own_relaxed_structures_in_meV_per_atom": -4}, "notes_on_the_results": {"notes": ["Learned potentials relaxed the crystal again, with its symmetry kept, so the structure and all values here come from their relaxations and not from DFT's. They give no moments and no gap. This is PET-MAD's structure.", "Relaxed CaB₄O₇: space group P2_1/c, 96 atoms in the primitive cell, 9.91 Å³ per atom, 2.73 g/cm³", "{\"group\": \"P2_1/c\", \"cell\": {\"a\": 7.829, \"b\": 9.876, \"c\": 14.412, \"beta\": 121.42}, \"sites\": [[\"Ca\", \"4e\", 0.018, 0.1167, 0.3478], [\"Ca\", \"4e\", 0.356, 0.0823, 0.0614], [\"B\", \"4e\", 0.0821, 0.5695, 0.6809], [\"B\", \"4e\", 0.126, 0.709, 0.5501], [\"B\", \"4e\", 0.2243, 0.1078, 0.8016], [\"B\", \"4e\", 0.2239, 0.1791, 0.2084], [\"B\", \"4e\", 0.2738, 0.6735, 0.8675], [\"B\", \"4e\", 0.2896, 0.5858, 0.0345], [\"B\", \"4e\", 0.299, 0.1074, 0.6519], [\"B\", \"4e\", 0.4363, 0.7073, 0.5412], [\"O\", \"4e\", 0.0083, 0.1472, 0.9266], [\"O\", \"4e\", 0.0733, 0.025, 0.8025], [\"O\", \"4e\", 0.1229, 0.6527, 0.0442], [\"O\", \"4e\", 0.1537, 0.2493, 0.2633], [\"O\", \"4e\", 0.198, 0.0469, 0.1788], [\"O\", \"4e\", 0.2161, 0.5784, 0.9154], [\"O\", \"4e\", 0.2145, 0.671, 0.7602], [\"O\", \"4e\", 0.2586, 0.6367, 0.5371], [\"O\", \"4e\", 0.2674, 0.0373, 0.7233], [\"O\", \"4e\", 0.3089, 0.0538, 0.5691], [\"O\", \"4e\", 0.3129, 0.2478, 0.661], [\"O\", \"4e\", 0.389, 0.7191, 0.4272], [\"O\", \"4e\", 0.4008, 0.1097, 0.9099], [\"O\", \"4e\", 0.4667, 0.6647, 0.0914]]}", "Neighbours: Ca1 has 8 O at 2.34 to 2.86 Å. Ca2 has 9 O (7 at 2.26 to 2.59 and 2 at 3.19 to 3.25 Å) [3 more O at 3.62 to 3.72 Å]. B1, B3, B6 and B8 have 4 O at 1.41 to 1.53 Å. B2, B4, B5 and B7 have 3 O at 1.34 to 1.40 Å. O1 and O13 have 2 B at 1.40 to 1.53 Å (117 to 129° apart) and 2 Ca at 2.40 to 2.61 Å. O2, O4, O5, O6, O11 and O12 have 2 B at 1.36 to 1.51 Å (117 to 137° apart) and 1 Ca at 2.34 to 2.59 Å. O3 and O8 have 2 B (1 at 1.35 to 1.37 and 1 at 1.53 Å) (117 to 120° apart) and 1 Ca at 2.26 to 2.36 Å. O7 and O10 have 2 B at 1.34 to 1.47 Å (126 to 130° apart) and 1 Ca at 2.68 to 2.86 Å. O9 has 2 B at 1.37 and 1.51 Å (122° apart) and 2 Ca at 2.44 and 3.19 Å. O14 has 2 B at 1.41 and 1.42 Å (110° apart). The shortest Ca–B distance is 2.85 Å and Ca–Ca 3.88 Å.", "PET-MAD | r²SCAN | P2_1/c | 9.91 | −2.812 | −4 | −1", "PET-OMATPES | r²SCAN | P2_1/c | 9.88 | −2.786 | −4 | 4", "PET-OMat | PBE | P2_1/c | 10.32 | −2.614 | −3 | −30", "MACE-MPA-0 | PBE | P2_1/c | 10.31 | −2.575 | −5 | −28", "Each potential's energies are on its own scale. It relaxed the elements too, and the listed phases that were likeliest to compete: 4 compounds of other formulas and one other structure of this formula. In PET-MAD the energy above these competing phases is −4 meV per atom, which is the height above the mixture. The crystal lies within 5 meV per atom of the lowest other listed structure in that potential, which counts as a tie.", "In each potential, the lowest mixture is 53% Ca₂B₆O₁₁ (from the Materials Project, space group P2_1/c) and 47% CaB₆O₁₀ (from the Materials Project, space group P2_1/c), by atoms. In each potential, the formula's lowest other listed structure is CaB₄O₇ (from the Materials Project, space group Pmn2_1).", "Relaxing the crystal took 23 steps in PET-MAD, 25 steps in PET-OMATPES (from PET-MAD's result), 46 steps in PET-OMat and 45 steps in MACE-MPA-0."]}, "run_times": {"this_calculation": ["The learned potentials MACE-MPA-0, PET-MAD, PET-OMat and PET-OMATPES, relaxation in each, 11 runs: from 28 s (12 atoms) to 4.2 min (96 atoms) on 4 vCPUs (AMD EPYC), summing to 23 min."]}}